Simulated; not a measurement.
{"formula": "BaPd2As2", "space_group": "I4/mmm", "property": "optical response and colour of a metal", "method": {"name": "r²SCAN", "program": "dft", "known_error": "In our tests on 21 metals, its reflectance near 633 nm missed the measured one by 4 percentage points in the median, but by 19 to 28 in copper, TiN and AuAl₂, and in an earlier test by 38 in VN."}, "notes": ["The spectrum is that of independent particles, without local fields or spin–orbit coupling. The free electrons' damping isn't calculated, but taken as 0.1 eV. The transitions between bands are smeared by 0.1 eV, and their lifetimes, which would smooth peaks and dips, are left out.", "A reflectance is a flat surface's at normal incidence, and the colour is that of its mirror reflection in daylight. They and ε are means over polarisations. The film is free-standing and has that mean ε, and the sunlight is AM1.5G. The sphere is far smaller than the wavelength, and a value for a range is a mean over photon energy. The dip is the lowest clear local minimum from 390 to 750 nm, and its place is only rough.", "The lowest plasmon is taken as the first energy at which ε₁ rises through zero with an ε₂ under 2, or under 5 if that zero is sharp. The strongest peak of energy loss can lie far higher. Over 8 eV ε₁ often grazes zero, so the plasmon can be many eV wide, and another zero could have counted. Its energy hasn't been tested against measurement."], "values": {"unscreened_plasma_energy_of_free_electrons_eV": 4.12, "least_unscreened_plasma_energy_over_polarisations_eV": 2.41, "polarisation_of_plasmon_and_onset": "across c", "lowest_plasmon_eV": 12.78, "interband_onset_eV": null, "reflectance_percent": {"450 nm": 35, "550 nm": 42, "633 nm": 44, "650 nm": 44}, "permittivity_at_633_nm": {"ε1": -0.33, "ε2": 10}, "dip_in_reflectance": {"wavelength_nm": 470, "reflectance_percent": 34}, "interband_ε2": {"0.5 eV": 30, "0.75 eV": 24, "1 eV": 16, "1.25 eV": 13, "1.5 eV": 13, "2 eV": 9.9, "3 eV": 9.4, "5 eV": 7.5}, "plasmonic_quality_−ε1/ε2_at_633_nm": 0.03, "colour_CIELAB": {"L*": 71, "a*": 0, "b*": 7, "C*": 7}, "sunlight_absorbed_by_an_opaque_piece_percent": 47, "daylight_through_a_10_nm_film_percent": 42, "width_of_hyperbolic_range_eV": 0.0, "absorption_of_a_small_sphere_in_water_um2_per_um3": {"400 to 700 nm": 23, "700 to 1350 nm": 9.7}, "mean_interband_ε2_from_800_to_2500_nm": 18}, "structure": {"cell": {"a": 4.527, "c": 20.709}, "sites": [["Ba", "4e", 0, 0, 0.1239], ["Pd", "4c", 0, 0.5, 0], ["Pd", "4e", 0, 0, 0.3053], ["As", "4d", 0, 0.5, 0.25], ["As", "4e", 0, 0, 0.4334]], "relaxed_in": "r²SCAN", "starting_structure": "a calculated one from the Materials Project"}, "ground_state": {"method": "r²SCAN", "program": "dft", "energy_above_hull_meV_per_atom": 0, "magnetic_order": "none"}, "notes_on_the_results": {"notes": ["The free electrons' plasma energy is 4.12 eV (4.8 across c and 2.4 along c). The plasmon is given for light polarised across c, where the crystal conducts best. That polarisation's ε₁ first rises through zero at 2.55 eV, but with an ε₂ of 7.1 that is too damped to count as a plasmon. The lowest zero that is sharp, or has little loss, is the plasmon at 12.78 eV.", "For light polarised across c, the ε₂ of the transitions between bands is already over 1 at 0.3 eV, the lowest energy that is looked at, so no onset is given. A clear window, in which it stays under 1 just above the plasmon, is looked for only where the plasmon lies under 5 eV.", "At 633 nm, by axis, ε is −1.9 + 11i across c and 2.8 + 9.6i along c. Depending on the polarisation, it reflects 47% across c and 37% along c, a contrast of 10 points.", "Between 0.5 and 5 eV, a small sphere of it in water absorbs with its most prominent peak at 2.52 eV, where its cross-section for each volume is 27 μm² per μm³ and ε is −0.42 + 7.2i for the polarisation that absorbs most. By 5 eV that cross-section has risen further, to 50. The sphere's plasmon needs ε₁ near −3.5 and a small ε₂.", "From 1.75 eV to 2.54 eV, ε₁ is negative for one polarisation and positive for another, and that is the widest of several such stretches. But to count as hyperbolic it has to be larger in size than ε₂ in both, and no such range is 0.05 eV wide. Within that stretch it comes nearest at 1.87 eV, where ε is −2.3 + 11i across c and 2.1 + 9.5i along c."]}, "run_times": {"this_property": ["r²SCAN single point with independent-particle optics (10 atoms, 400 k-points, 91 empty bands): 59 min on 4 vCPUs (AMD EPYC)."]}}